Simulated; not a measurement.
{"formula": "Ag2CoMnCl6", "space_group": "R3", "property": "effective masses", "method": {"name": "r²SCAN+U without spin–orbit coupling or phonons, as the bare bands' conductivity masses, averaged over each edge's carriers at 300 K", "program": "The DFT code and BoltzTraP2 26.3.1"}, "notes": ["A carrier's mass is the harmonic mean over directions.", "The distance to the next band is the least at one k-point, among the states within 0.1 eV of the edge.", "A density-of-states mass is that of one band with both spins which would hold as many carriers.", "The moments are held in their order, which a real crystal may have lost at 300 K. Another order, even of nearly the same energy, can halve or double a heavy mass.", "Values are capped at 50 mₑ. A heavier mass is only rough, and the interpolation's noise can make it far too light.", "These masses can depend strongly on the U, and with the same U two codes differed by a quarter in one of our tests. Real carriers in such a crystal may hop as small polarons, which are left out.", "Coordinates of k are in the reciprocal axes of the conventional cell.", "The remaining notes are on the crystal's structure and ground state.", "In our tests on five chlorides and bromides, the gap in r²SCAN with a U was up to 1.5 eV too narrow.", "r²SCAN+U can choose the wrong magnetic order, or give one to a crystal that really has none."], "caution": "Some of these results are doubtful; see the notes after them.", "structure": {"cell": {"a": 6.637, "c": 17.009}, "sites": [["Ag", "3a", 0, 0, 0], ["Ag", "3a", 0, 0, 0.4966], ["Co", "3a", 0, 0, 0.7212], ["Mn", "3a", 0, 0, 0.2219], ["Cl", "9b", 0.0013, 0.3819, 0.4655], ["Cl", "9b", 0.0536, 0.7083, 0.3016]], "relaxed_in": "r²SCAN+U (U = 2.3 eV on Co and 1.7 eV on Mn)", "starting_structure": "a calculated one from the Alexandria database"}, "values": {"electron_mass_mₑ": 20, "electron_masses_by_direction_mₑ": {"in the ab plane": 14, "along c": "over 50"}, "electron_density_of_states_mass_mₑ": 7.8, "effective_density_of_conduction_states_at_300_K_per_cm3": 5.5e+20, "conduction_bottom_at": "zone-boundary point k = (0, 0, 1.5)", "distance_to_the_next_conduction_band_of_its_spin_eV": 0.34, "distance_to_the_conduction_bottom_of_the_other_spin_eV": 1.05, "hole_mass_mₑ": 3.6, "hole_masses_by_direction_mₑ": {"in the ab plane": 2.8, "along c": 9.5}, "hole_density_of_states_mass_mₑ": 4.3, "effective_density_of_valence_states_at_300_K_per_cm3": 2.3e+20, "valence_top_at": "near k = (0, 0, 0.32)", "distance_to_the_next_valence_band_of_its_spin_eV": 0.0, "distance_to_the_valence_top_of_the_other_spin_eV": 0.05}, "ground_state": {"method": "r²SCAN+U", "program": "dft", "energy_above_hull_meV_per_atom": 33, "magnetic_order": "ferrimagnetic"}, "notes_on_the_results": {"notes": ["Electrons, whose edge lies at the zone-boundary point k = (0, 0, 1.5): 14.2 mₑ in the ab plane and 120 along c, with a harmonic mean of 20.1. Their density-of-states mass, that of one band with both spins which would hold as many carriers as all their valleys do, is 7.84 mₑ. At the edge's own wavevector, the next band of its spin lies 0.70 eV higher. Among the states within 0.1 eV of the edge, that vertical distance falls to about 0.34 eV. The other spin's edge lies about 1.05 eV higher."], "on_the_method": {"known_error": "We have no test on magnets or on bands as narrow as its electrons' and holes', whose masses depend strongly on the functional and the U, and whose real carriers often hop as small polarons."}}, "run_times": {"this_property": ["r²SCAN+U single point with band energies, 5 runs (10 atoms, 6×6×6 k-mesh, spin-polarised): from 15 s (bands at 1 k-point) to 4.2 min (bands at 320 k-points) on 16 vCPUs (Intel Xeon), summing to 6.9 min.", "BoltzTraP2, band interpolation and Boltzmann transport (10 atoms, 10 bands, 315 irreducible k-points): 7 s on 4 vCPUs (AMD EPYC).", "Together these used 1.8 vCPU-hours."]}}